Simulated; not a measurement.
{"formula": "GaAlAs2", "space_group": "R3m", "property": "point defect", "of": {"defect": "interstitial H"}, "method": {"name": "HSE06 supercell at one k-point, with the atoms held where r²SCAN left them after a search in PBEsol, and corrected for its size", "program": "VASP 6.6.1, with our DFT code for the band gap and the permittivities, and pydefect 0.10.1 for the correction", "known_error": "Hydrogen's levels were 0.09 eV from measured ones on average in eight semiconductors."}, "notes": ["Charges from +1 to −1 were calculated, in a supercell of 48 atoms whose images lie 10.6 Å apart. There, at one mean-value k-point, away from Γ, VASP relaxed twelve defect structures with PBEsol, and then, with r²SCAN, the best at each charge that the defect held. A relaxation stops, often at its first step in the second functional, once it is predicted to gain under 4 meV more in the first or 8 meV in the second, and that gain is counted. One that runs out of steps may have up to 50 meV left. The size correction (after Kumagai and Oba) uses a static permittivity of 11.7 to 11.8 by axis.", "Only its likeliest places were calculated, so a lower one may have been missed. Only the nearest neighbours are listed, so longer bonds may be left out.", "The remaining notes are on the crystal's structure and ground state.", "The gap in r²SCAN is typically 20 to 30% too narrow, by our tests."], "values": {"host_band_gap_eV": 1.72, "stable_charges": [1, -1], "transition_levels": [{"charges": "+1/-1", "above_valence_band_eV": 0.87, "below_conduction_band_eV": 0.84}]}, "structure": {"cell": {"a": 4.012, "c": 19.652}, "sites": [["Ga", "3a", 0, 0, 0], ["Al", "3a", 0, 0, 0.4995], ["As", "3a", 0, 0, 0.125], ["As", "3a", 0, 0, 0.6247]], "relaxed_in": "r²SCAN", "starting_structure": "a calculated one from the Materials Project"}, "ground_state": {"method": "r²SCAN", "program": "our DFT code", "energy_above_hull_meV_per_atom": 3, "magnetic_order": "none"}, "notes_on_the_results": {"notes": ["VASP then ran HSE06 on three of the defect's structures and on the perfect cell, with the atoms held. Those are the states that were stable in r²SCAN or might become so, and the hybrid hasn't tested any other charge. The valence-band top is the perfect cell's highest level, moved by r²SCAN's step from its k-point to the true top, and the gap of 1.7 eV is HSE06's by our DFT code.", "As the Fermi level rises through the gap, the defect's charge goes from +1 to −1. (+1/−1) lies 0.87 eV above the valence-band top and 0.84 eV below the conduction-band bottom. It takes more than one electron at once (negative U), and there the charge 0 lies 0.83 eV higher by a hydrogen-like estimate.", "Counting from the valence-band top, the study from r²SCAN's energies, in the same gap, has (+1/−1) at 0.82 eV.", "At a charge of +1, it has 1 As at 1.51 Å and 1 Al at 1.83 Å. At a charge of −1, it has 3 Al at 1.89 to 2.20 Å."]}, "run_times": {"this_property": ["Our DFT code, r²SCAN single point (4 atoms, 108 k-points): 4 s on 4 vCPUs (AMD EPYC).", "Our DFT code, HSE06 single point with band energies (4 atoms, 196 k-points, bands at 1 k-point): 27 s on 16 vCPUs (AMD EPYC).", "Our DFT code, r²SCAN single point with band energies (4 atoms, 196 k-points, bands at 4 k-points): 8 s on 4 vCPUs (AMD EPYC).", "Our DFT code, r²SCAN DFPT Γ-point phonons, permittivity and Born charges with their ground state (4 atoms, 256 k-points, 864-point k-mesh for the density and further k-points of its own for the field's response): 47 s on 4 vCPUs (AMD EPYC 9R45).", "pydefect, finite-size charge corrections, 14 runs: 2 to 3 s each on 4 vCPUs (AMD EPYC), summing to 34 s.", "Its runs, timed or not, include those on the perfect crystal, and the semilocal search for the defect's structures."]}}